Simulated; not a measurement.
{"formula": "Ca2NbVO6", "space_group": "P-1", "property": "dielectric response", "method": {"name": "r²SCAN+U (U = 1 eV on V) finite displacements for the vibrations and the Born charges, by forces and Berry phases, and HSE06 perturbation theory for the electronic permittivity, at 0 K, in its magnetic order", "program": "dft", "known_error": "In our tests of this method on magnetic insulators in which HSE06 gave a value, most of them with a U, the electronic permittivity was typically 5% from the measured one (12 crystals, whose mean errors reached 10%), and the static one typically 7% (15, many measured at room temperature, whose mean errors reached 21%)."}, "notes": ["Perturbation theory here doesn't take r²SCAN with spin, so the electronic permittivity is HSE06's, on the same structure.", "The indices and the reflectance, at normal incidence, hold well below the gap and above the vibrations, and the polarisability is by Clausius and Mossotti's relation. A single permittivity is a mean over directions, and the single index and the reflectance follow from the mean electronic permittivity. The principal indices are listed lowest first, and the birefringence is their spread.", "Tensors have x along a and y in the plane of a and b, and a Born tensor is that of the atom at its site's listed position, with a row for each direction of the field. An element's sites are numbered in the structure's order.", "The listed frequencies are harmonic, at Γ and transverse, with each degenerate set given once. Stability away from Γ wasn't calculated.", "The remaining notes are on the crystal's structure and ground state.", "In our tests on oxides, the gap in r²SCAN with a U missed measured ones by 0.5 eV on average, and was about as often too wide as too narrow.", "r²SCAN+U can choose the wrong magnetic order, or give one to a crystal that really has none.", "With a U, an order of the d orbitals can distort a crystal far more than it really does."], "caution": "Some of these results are doubtful; see the notes after them.", "structure": {"cell": {"a": 5.442, "b": 5.448, "c": 5.505, "alpha": 119.5, "beta": 119.34, "gamma": 90.31}, "sites": [["Ca", "2i", 0.2529, 0.733, 0.4871], ["Nb", "1a", 0, 0, 0], ["V", "1e", 0.5, 0.5, 0], ["O", "2i", 0.1954, 0.6938, 0.0004], ["O", "2i", 0.2606, 0.1562, 0.9167], ["O", "2i", 0.2939, 0.2917, 0.4913]], "relaxed_in": "r²SCAN+U (U = 1 eV on V)", "starting_structure": "a calculated one from the Alexandria database"}, "values": {"static_permittivity": 33.9, "electronic_permittivity": 4.82, "ionic_permittivity": 29.1, "refractive_index": 2.2, "principal_refractive_indices": [2.175, 2.197, 2.215], "birefringence": 0.04, "reflectance_below_the_gap": 0.14, "electronic_polarisability_Å3_per_formula_unit": 15.7, "static_permittivity_tensor": [[37.1, -2.9, 9.1], [-2.9, 40.5, -7.3], [9.1, -7.3, 24.1]], "electronic_permittivity_tensor": [[4.85, -0.05, 0.01], [-0.05, 4.86, 0.05], [0.01, 0.05, 4.76]], "born_charges_e": [{"site": "Ca", "mean": 2.48, "tensor": [[2.45, -0.1, -0.06], [-0.03, 2.44, 0], [0.03, 0.09, 2.55]]}, {"site": "Nb", "mean": 7.44, "tensor": [[7.41, -0.6, -0.3], [0.62, 7.69, -0.24], [0.45, 0.55, 7.23]]}, {"site": "V", "mean": 4.05, "tensor": [[4.64, 0.49, 0.2], [-0.31, 4.55, 0.18], [0.03, 0.12, 2.95]]}, {"site": "O1", "mean": -2.81, "tensor": [[-3.14, 1.59, -0.08], [1.42, -3.64, -0.01], [-0.07, 0.03, -1.64]]}, {"site": "O2", "mean": -2.82, "tensor": [[-3.58, -1.44, 0.36], [-1.52, -3.17, 0.12], [0.21, -0.04, -1.7]]}, {"site": "O3", "mean": -2.61, "tensor": [[-1.76, 0, -0.17], [-0.03, -1.75, -0.08], [-0.41, -0.41, -4.31]]}], "infrared_active_frequencies_cm-1": [112, 187, 226, 233, 252, 280, 301, 334, 353, 369, 379, 386, 535, 553, 591], "permittivity_that_each_adds": [10.2, 3.24, 4.62, 0.53, 1.12, 1.61, 2.45, 1.24, 0.21, 0.29, 0.37, 0.89, 0.76, 0.92, 0.61], "other_optical_frequencies_cm-1": [106, 109, 197, 201, 227, 307, 421, 437, 464, 569, 625, 801], "highest_polar_longitudinal_frequency_cm-1": 799}, "ground_state": {"method": "r²SCAN+U", "program": "dft", "energy_above_hull_meV_per_atom": 17, "magnetic_order": "antiferromagnetic"}, "notes_on_the_results": {"notes": ["Of the 29.1 that the ions add to the mean permittivity, 10.2 comes from the vibration at 112 cm⁻¹ (kinetic energy 50% Ca and 47% O), 4.62 from that at 226 cm⁻¹ (53% O, 23% V and 19% Nb) and 3.24 from that at 187 cm⁻¹ (71% Ca and 21% O). The polar vibrations' mean frequency, weighted by what each adds and taken over inverse squares, is 162 cm⁻¹.", "The lowest optical vibration's kinetic energy is 95% O, and the highest one's 100% O.", "Where the gap without exact exchange is narrow or closed, as it is here, HSE06's electronic permittivity can be far off.", "The structure's symmetry forbids piezoelectricity.", "For comparison, the crystal was relaxed again and calculated wholly in PBEsol, with a U of 2.4 eV on V. Its volume there is 1.3% smaller. Its gap on the k-mesh is then 0.68 eV. That gives a mean electronic permittivity of 6.26 and a static one of 33.9, with the lowest vibration at 107 cm⁻¹. That relaxation, and any run in PBEsol with phonons or Berry phases, count in this record's times, but not in its values.", "The remaining notes are on the crystal's structure and ground state.", "The crystal's relaxation began in space group C2/m with 10 atoms in the primitive cell, and didn't keep that symmetry.", "The crystal lies 17 meV per atom above another structure of this formula, one from Alexandria in space group P2_1/c."]}, "run_times": {"this_property": ["r²SCAN+U finite-difference Γ-point phonons with their ground state (20 atoms, 96 k-points, spin-polarised): 45 min on 16 vCPUs (Intel Xeon).", "r²SCAN+U single point with Berry-phase polarisation, 31 runs (20 atoms, 245 k-points, spin-polarised): 44 s to 3.5 min each on 16 vCPUs, summing to 67 min.", "HSE06 single point (20 atoms, 36 k-points, spin-polarised): 19 min on 16 vCPUs (Intel Xeon).", "HSE06 DFPT permittivity and Born charges with their ground state (20 atoms, 36 k-points, further k-points of its own for the field's response, spin-polarised): 10 min on 32 vCPUs (Intel Xeon).", "PBEsol+U single point, 4 runs (20 atoms, spin-polarised): from 10 s (24 k-points, light settings) to 45 s (36 k-points) on 4 vCPUs (Intel Xeon), summing to 98 s.", "PBEsol+U single point, 2 runs (20 atoms, 192 k-points, spin-polarised): 12 to 44 s each on 16 vCPUs.", "PBEsol+U search for the lowest filling of the orbitals, 2 runs (20 atoms, 12 k-points, spin-polarised, light settings): 12 to 90 s each on 4 vCPUs (Intel Xeon).", "PBEsol+U relaxation (20 atoms, 90 k-points, spin-polarised, 7 steps): 36 s on 16 vCPUs (Intel Xeon).", "PBEsol+U single point with band energies, 3 runs (20 atoms, 192 k-points, spin-polarised): from 11 s (bands at 60 k-points) to 22 s (bands at 275 k-points) on 16 vCPUs, summing to 54 s.", "PBEsol+U DFPT Γ-point phonons, permittivity and Born charges with their ground state (20 atoms, 192 k-points, 384-point k-mesh for the field's response in a reduced basis, spin-polarised): 1.8 h on 32 vCPUs (Intel Xeon).", "Together these used 100 vCPU-hours."]}}